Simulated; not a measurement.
{"series": "Scattering at the faces of Mo (bcc), with a thin quenched layer of MoO3", "what_changes": "the face", "about": "These values are gathered from the members' own records, and the series may have further members that aren't given here. A pair of members is compared in the methods that have both. The methods disagree on it if two put it in opposite orders, each by more than any stated margin, and it's otherwise too close to tell if one is within that margin. Signs are counted likewise. A percentage is null where the mean size is within the margin. Agreement between methods doesn't show that they're right.", "quantities": [{"quantity": "drift_lost", "methods_and_checks": ["Plane-wave PAW DFT in the DFT code gave the probabilities with which the face reflects each Bloch state at the Fermi level of a half-infinite crystal into each other one. Boltzmann's equation then gave what that costs a current along the face, with the crystal's own band velocities and one mean free path for all states. Nothing is fitted. Structures were relaxed in r²SCAN (with rVV10 under a sheet), in cells about 1 nm wide, but for steps and ordered layers. A learned potential first relaxed any defects and roughness, and annealed or melted any cover that was laid at random, which may have ordered. All methods share those structures. Faces and their endings were chosen by their geometry, and not by their energies. drift_lost is 0 for a face that keeps every electron's velocity along it, and 1 for a diffuse one, and it passes 1 where electrons are turned back. One minus it is the specularity that gives a thick film the same resistivity under Fuchs' boundary condition on this crystal's own Fermi surface. That isn't the one that the free-electron formula would fit, nor the share that keeps its wavevector. The added resistivity times the thickness is for one such face on a film that is much thicker than the mean free path, and doesn't depend on that path. Both are means over the current's directions in the face, unless one is named. A point defect's cross-section is the rise in drift_lost over the flat bare face's, times the area for each defect. The atoms are frozen. Left out are roughness on scales beyond the cell, any conduction by surface states or by a covering layer itself, collisions while an electron lingers at the face, and a thin film's own quantised bands. This method missed its lab check. The main method differed from 14 measured rises in resistivity of thin single-crystal films, of 6 elemental metals, by a factor of 1.8 on average (all too low), with a guessed roughness or cover and the other face diffuse. In the one magnet it was over fourfold too low. It differed from 12 measured effects of covering or roughening a face by a factor of 2.0 on average, and on differences between one metal's covers did hardly better than predicting none. Nearly all of those measurements are from one laboratory. No compound has a firm check. Earlier calculations of scattering at faces missed too. For adsorbates in eight small cells, a cutoff of 570 eV, a thicker slab and a denser self-consistent mesh each moved drift_lost by at most 1.5%, four times the summed k-points by at most 3% (but one bare face's by 7%), and a deeper and finer relaxation by at most 6%. Cells 1.5 times as wide moved it by at most 3% for four rough faces and by +13% for an oxidised one, and raised four lone adsorbates' cross-sections by 0 to 23%. A smearing of 0.2 eV can itself change a face's reflections. Quantum wave packets, in tight-binding models fitted to DFT, were run on wide unrelaxed films 4 to 10 nm thick, with a lifetime of 15 fs. Their rise over the bulk's resistivity was the following multiple of this model's for the same finite film: 1.07 to 1.4 for rough Cu(111) and Cu(100), 1.4 to 1.6 for rough Rh(111), 1.6 to 2.4 for rough Mo(100), 0.8 to 0.9 for flat Cu(111), 1.2 to 1.3 for flat Rh(111), and 1.6 to 1.9 for flat Mo(100). On flat Cu(100) they gave a rise of 2 to 4%, where this model gives under 0.5%."], "members": [{"member": "Mo(110)", "note": "Its own record has a doubt.", "r²SCAN": 0.611, "PBEsol": 0.643, "LAK": 0.597}, {"member": "Mo(100)"}, {"member": "Mo(211)"}, {"member": "Mo(111)"}]}, {"quantity": "one face's added resistivity times the film's thickness, in µΩ cm nm", "methods_and_checks": ["Plane-wave PAW DFT in the DFT code gave the probabilities with which the face reflects each Bloch state at the Fermi level of a half-infinite crystal into each other one. Boltzmann's equation then gave what that costs a current along the face, with the crystal's own band velocities and one mean free path for all states. Nothing is fitted. Structures were relaxed in r²SCAN (with rVV10 under a sheet), in cells about 1 nm wide, but for steps and ordered layers. A learned potential first relaxed any defects and roughness, and annealed or melted any cover that was laid at random, which may have ordered. All methods share those structures. Faces and their endings were chosen by their geometry, and not by their energies. drift_lost is 0 for a face that keeps every electron's velocity along it, and 1 for a diffuse one, and it passes 1 where electrons are turned back. One minus it is the specularity that gives a thick film the same resistivity under Fuchs' boundary condition on this crystal's own Fermi surface. That isn't the one that the free-electron formula would fit, nor the share that keeps its wavevector. The added resistivity times the thickness is for one such face on a film that is much thicker than the mean free path, and doesn't depend on that path. Both are means over the current's directions in the face, unless one is named. A point defect's cross-section is the rise in drift_lost over the flat bare face's, times the area for each defect. The atoms are frozen. Left out are roughness on scales beyond the cell, any conduction by surface states or by a covering layer itself, collisions while an electron lingers at the face, and a thin film's own quantised bands. This method missed its lab check. The main method differed from 14 measured rises in resistivity of thin single-crystal films, of 6 elemental metals, by a factor of 1.8 on average (all too low), with a guessed roughness or cover and the other face diffuse. In the one magnet it was over fourfold too low. It differed from 12 measured effects of covering or roughening a face by a factor of 2.0 on average, and on differences between one metal's covers did hardly better than predicting none. Nearly all of those measurements are from one laboratory. No compound has a firm check. Earlier calculations of scattering at faces missed too. For adsorbates in eight small cells, a cutoff of 570 eV, a thicker slab and a denser self-consistent mesh each moved drift_lost by at most 1.5%, four times the summed k-points by at most 3% (but one bare face's by 7%), and a deeper and finer relaxation by at most 6%. Cells 1.5 times as wide moved it by at most 3% for four rough faces and by +13% for an oxidised one, and raised four lone adsorbates' cross-sections by 0 to 23%. A smearing of 0.2 eV can itself change a face's reflections. Quantum wave packets, in tight-binding models fitted to DFT, were run on wide unrelaxed films 4 to 10 nm thick, with a lifetime of 15 fs. Their rise over the bulk's resistivity was the following multiple of this model's for the same finite film: 1.07 to 1.4 for rough Cu(111) and Cu(100), 1.4 to 1.6 for rough Rh(111), 1.6 to 2.4 for rough Mo(100), 0.8 to 0.9 for flat Cu(111), 1.2 to 1.3 for flat Rh(111), and 1.6 to 1.9 for flat Mo(100). On flat Cu(100) they gave a rise of 2 to 4%, where this model gives under 0.5%."], "members": [{"member": "Mo(110)", "note": "Its own record has a doubt.", "r²SCAN": 6.44, "PBEsol": 6.59, "LAK": 6.5}, {"member": "Mo(100)"}, {"member": "Mo(211)"}, {"member": "Mo(111)"}]}]}